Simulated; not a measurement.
{"formula": "NaMnF3", "space_group": "Pnma", "property": "relaxed structure and ground state", "method": {"name": "r²SCANh", "program": "dft", "in_general": "The crystal is relaxed with density functional theory in a plane-wave PAW code, using r²SCANh, a hybrid of r²SCAN with a tenth of exact exchange, with spin. DFT starts from a learned potential's guess (PET-MAD or PET-OMat) where that lies near the starting structure, and from the starting structure too where the guess goes far. A few collinear magnetic orders are tried wherever a moment survives, and the relaxation keeps the starting symmetry unless such an order lowers it. All this is at 0 K, for perfectly ordered crystals, without zero-point energy, spin–orbit coupling, a Hubbard U or long-range dispersion forces. Here r²SCAN relaxes each crystal first and searches its magnetic orders. r²SCANh then relaxes it again on a coarser k-mesh, and its energy is corrected to the usual mesh by the change that r²SCAN shows between the two. That leaves an error of about 2 meV per atom in an insulator, and up to 20 in a metal. Where both functionals give a crystal no moments and a gap of over 0.15 eV, and r²SCAN shows that the coarser mesh displaces its structure, that is corrected in the same way."}, "structure": {"cell": {"a": 5.729, "b": 7.933, "c": 5.481}, "sites": [["Na", "4c", 0.0611, 0.25, 0.5185], ["Mn", "4a", 0, 0, 0], ["F", "4c", 0.4445, 0.25, 0.3774], ["F", "8d", 0.1959, 0.5648, 0.3089]], "relaxed_in": "r²SCANh", "starting_structure": "a measured one from the Crystallography Open Database", "before_relaxation": {"space_group": "Pnma", "cell": {"a": 5.747, "b": 8.004, "c": 5.548}, "sites": [["Na", "4c", 0.0532, 0.25, 0.4926], ["Mn", "4a", 0, 0, 0], ["F", "4c", 0.4466, 0.25, 0.3792], ["F", "8d", 0.1935, 0.5578, 0.3124]]}}, "values": {"volume_Å3_per_atom": 12.45, "density_g_per_cm3": 3.6, "formation_energy_eV_per_atom": -3.027, "band_gap_eV": 4.39, "least_direct_gap_eV": 4.49, "magnetic_order": "antiferromagnetic", "net_spin_moment_μB_per_formula_unit": 0.0, "largest_atomic_spin_moment_μB": 4.24}, "measured": ["Measured at an unlisted temperature: a = 5.747 Å, b = 8.004 Å and c = 5.548 Å (Ricerca Scientifica 39, 21, 1969; COD 1527946). The relaxed volume is 2.4% smaller. In the measured cell, the relaxed fractional coordinates put every atom within 0.16 Å of its measured place."], "notes_on_the_results": {"notes": ["Relaxed NaMnF₃: space group Pnma, 20 atoms in the primitive cell, 12.45 Å³ per atom, 3.60 g/cm³", "Neighbours: Na has 8 F at 2.27 to 2.85 Å [1 more F at 3.38 Å]. Mn has 6 F (4 at 2.10 and 2 at 2.12 Å) [MnF₆ octahedron, angles 87 to 93°]. F1 has 2 Mn at 2.12 Å and 2 Na at 2.27 and 2.33 Å. F2 has 2 Mn at 2.10 Å and 3 Na (1 at 2.29, 1 at 2.57 and 1 at 2.85 Å). The shortest Na–Mn distance is 3.20 Å, Na–Na 3.83 Å and Mn–Mn 3.96 Å.", "Formation energy: −3.027 eV per atom, from bcc Na (space group Im-3m), antiferromagnetic δ-Mn (space group Im-3m, not its usual form) and F₂ molecules.", "Magnetism: antiferromagnetic, with no net moment. Spins are opposed in all of the Mn–Mn pairs at 3.96 Å and in none at 5.48 Å. The spins form alternating (110) layers, 2.3 Å apart. The pairs that F bridges at over 140° are Mn–F–Mn at 3.96 Å (142°), all opposed. The moments within atomic spheres, whose radii are about 0.4 of each atom's shortest bond and so grow with it, are Mn ±4.24 μB. r²SCAN searched the magnetic orders from 17 collinear starts, and its best with opposed spins was then relaxed in r²SCANh, as were parallel spins. In r²SCANh it lies 28 meV per Mn below them. In r²SCAN itself, the best order with opposed spins lies 37 meV per Mn below parallel spins.", "r²SCAN had relaxed the crystal to 12.55 Å³ per atom.", "Band gap (r²SCANh): 4.39 eV, indirect, from the zone-boundary point k = (0, 0.5, 0.5) to Γ. The least direct gap is 4.49 eV, at Γ. On this structure r²SCAN's gap is 3.13 eV, and its least direct gap is 3.24 eV. Here k is in the reciprocal axes of the conventional cell."]}, "run_times": {"this_calculation": ["r²SCAN single point, 18 runs (spin-polarised): from 7 s (20 atoms, 24 k-points, light settings) to 36 s (40 atoms, 12 k-points, light settings) on 4 vCPUs, summing to 5.0 min.", "r²SCAN single point, 8 runs (spin-polarised): from 6 s (40 atoms, 16 k-points, light settings) to 24 s (20 atoms, 150 k-points) on 16 vCPUs, summing to 80 s.", "r²SCAN relaxation (20 atoms, 36 k-points, spin-polarised, 6 steps): 9 s on 16 vCPUs (Intel Xeon).", "r²SCANh single point, 2 runs (20 atoms, 18 k-points, spin-polarised): 19 to 29 s each on 16 vCPUs (AMD EPYC).", "PBEsol+U single point, 2 runs (20 atoms, 18 k-points, spin-polarised): 12 to 14 s each on 4 vCPUs (Intel Xeon).", "r²SCANh single point, 2 runs (20 atoms, 18 k-points, spin-polarised): 50 to 63 s each on 16 vCPUs (AMD EPYC).", "r²SCANh relaxation, 2 runs (20 atoms, 18 k-points, spin-polarised): 42 s (4 steps) and 53 s (5 steps) on 16 vCPUs (AMD EPYC).", "r²SCAN single point with band energies, 2 runs (20 atoms, 150 k-points, spin-polarised): 10 s (bands at 20 k-points) and 15 s (bands at 93 k-points) on 16 vCPUs (AMD EPYC).", "r²SCANh single point with band energies (20 atoms, 24 k-points, bands at 2 k-points, spin-polarised): 31 s on 16 vCPUs (AMD EPYC).", "Together these used 2.1 vCPU-hours."]}}